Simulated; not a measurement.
{"formula": "TaNb4Ir5", "space_group": "P4/mmm", "property": "optical response and colour of a metal", "method": {"name": "r²SCAN", "program": "dft", "known_error": "In our tests on 21 metals, its reflectance near 633 nm missed the measured one by 4 percentage points in the median, but by 19 to 28 in copper, TiN and AuAl₂, and in an earlier test by 38 in VN."}, "notes": ["The spectrum is that of independent particles, without local fields or spin–orbit coupling. The free electrons' damping isn't calculated, but taken as 0.1 eV. The transitions between bands are smeared by 0.1 eV, and their lifetimes, which would smooth peaks and dips, are left out.", "A reflectance is a flat surface's at normal incidence, and the colour is that of its mirror reflection in daylight. They and ε are means over polarisations. The film is free-standing and has that mean ε, and the sunlight is AM1.5G. The sphere is far smaller than the wavelength, and a value for a range is a mean over photon energy.", "The lowest plasmon is taken as the first energy at which ε₁ rises through zero with an ε₂ under 2, or under 5 if that zero is sharp. The strongest peak of energy loss can lie far higher. Over 8 eV ε₁ often grazes zero, so the plasmon can be many eV wide, and another zero could have counted. Its energy hasn't been tested against measurement."], "values": {"unscreened_plasma_energy_of_free_electrons_eV": 7.44, "least_unscreened_plasma_energy_over_polarisations_eV": 6.98, "polarisation_of_plasmon_and_onset": "none, as they are those of the mean ε", "lowest_plasmon_eV": 13.4, "interband_onset_eV": null, "reflectance_percent": {"450 nm": 60, "550 nm": 56, "633 nm": 50, "650 nm": 49}, "permittivity_at_633_nm": {"ε1": 15, "ε2": 22}, "interband_ε2": {"0.5 eV": 38, "0.75 eV": 24, "1 eV": 14, "1.25 eV": 6.8, "1.5 eV": 6.1, "2 eV": 23, "3 eV": 27, "5 eV": 14}, "colour_CIELAB": {"L*": 79, "a*": -3, "b*": -4, "C*": 5}, "sunlight_absorbed_by_an_opaque_piece_percent": 36, "daylight_through_a_10_nm_film_percent": 14, "width_of_hyperbolic_range_eV": 0.0, "absorption_of_a_small_sphere_in_water_um2_per_um3": {"400 to 700 nm": 7.9, "700 to 1350 nm": 7.1}, "mean_interband_ε2_from_800_to_2500_nm": 16}, "structure": {"cell": {"a": 2.865, "c": 19.305}, "sites": [["Ta", "1a", 0, 0, 0], ["Nb", "2g", 0, 0, 0.2], ["Nb", "2g", 0, 0, 0.3999], ["Ir", "1d", 0.5, 0.5, 0.5], ["Ir", "2h", 0.5, 0.5, 0.0984], ["Ir", "2h", 0.5, 0.5, 0.3]], "relaxed_in": "r²SCAN", "starting_structure": "a calculated one from the Alexandria database"}, "ground_state": {"method": "r²SCAN", "program": "dft", "energy_above_hull_meV_per_atom": 13, "magnetic_order": "none"}, "notes_on_the_results": {"notes": ["The free electrons' plasma energy is 7.44 eV (7.7 across c and 7.0 along c). The mean ε₁ first rises through zero at 1.52 eV, but with an ε₂ of 7.9 that is too damped to count as a plasmon. The lowest zero that is sharp, or has little loss, is the plasmon at 13.40 eV.", "Up to 8 eV, the mean ε₂ of the transitions between bands has a local peak of 33 at 2.5 eV. It is already over 1 at 0.3 eV, the lowest energy that is looked at, so no onset is given. A clear window, in which it stays under 1 just above the plasmon, is looked for only where the plasmon lies under 5 eV.", "At 633 nm, depending on the polarisation, it reflects 52% across c and 46% along c, a contrast of 6 points.", "Between 0.5 and 5 eV, a small sphere of it in water absorbs with its most prominent peak at 1.48 eV, where its cross-section for each volume is 21 μm² per μm³ and ε is −3.6 + 6.7i for the polarisation that absorbs most. By 5 eV that cross-section has risen further, to 40. The sphere's plasmon needs ε₁ near −3.5 and a small ε₂.", "From 3.36 eV to 4.74 eV, ε₁ is negative for one polarisation and positive for another, and that is the widest of several such stretches. But to count as hyperbolic it has to be larger in size than ε₂ in both, and no such range is 0.05 eV wide. Within that stretch it comes nearest at 4.52 eV, where ε is −5.4 + 13i across c and 2.9 + 18i along c."]}, "run_times": {"this_property": ["r²SCAN single point with independent-particle optics (10 atoms, 484 k-points, 242-point k-mesh for the optics, 178 bands, k·p interpolation between the k-points): 3.5 min on 4 vCPUs (AMD EPYC)."]}}